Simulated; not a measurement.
{"formula": "TaNbPdPt", "space_group": "P4mm", "property": "plasma frequency and Fermi velocity", "method": {"name": "r²SCAN", "program": "The DFT code and BoltzTraP2 26.3.1", "known_error": "In our tests on 28 metals, its plasma frequencies missed the measured ones by 13% in the median and were mostly too high, most of all in the magnets Fe and FeSn, at 1.7 and 2.6 times the measured."}, "notes": ["BoltzTraP2 interpolated the bands from 288 irreducible k-points. The sums over the Fermi surface are at 300 K, without spin–orbit coupling. The plasma frequency is Drude's, unscreened. All electrons are taken to have one mean free path λ, which isn't calculated. Correlations that make electrons heavier are left out."], "values": {"plasma_frequency_eV": 4.86, "rms_fermi_velocity_1e5_m_per_s": 5.24, "resistivity_times_mean_free_path_1e-16_ohm_m2": 11.7, "lowest_plasma_frequency_eV": 3.94, "highest_plasma_frequency_eV": 5.25, "resistivity_times_mean_free_path_along_best_axis_1e-16_ohm_m2": 9.97, "resistivity_times_mean_free_path_along_worst_axis_1e-16_ohm_m2": 17.9}, "structure": {"cell": {"a": 3.326, "c": 6.011}, "sites": [["Ta", "1a", 0, 0, 0], ["Nb", "1b", 0.5, 0.5, 0.2945], ["Pd", "1a", 0, 0, 0.5169], ["Pt", "1b", 0.5, 0.5, 0.7834]], "relaxed_in": "r²SCAN", "starting_structure": "a calculated one from the Alexandria database"}, "ground_state": {"method": "r²SCAN", "program": "dft", "energy_above_hull_meV_per_atom": 58, "magnetic_order": "none"}, "notes_on_the_results": {"notes": ["The plasma frequency is 5.25 eV in the ab plane and 3.94 along c, with a root mean square of 4.86. On their own k-mesh, these sums have 0.55 states per eV and atom at the Fermi level.", "The resistivity times λ is 9.97 × 10⁻¹⁶ Ω m² in the ab plane and 17.9 along c, with a harmonic mean of 11.7."]}, "run_times": {"this_property": ["r²SCAN single point with band energies, 3 runs (4 atoms, 648 k-points): from 17 s (bands at 126 k-points) to 27 s (bands at 320 k-points) on 4 vCPUs (Intel Xeon), summing to 63 s.", "BoltzTraP2, band interpolation and Boltzmann transport, 2 runs (4 atoms, 4 bands): 6 s (126 irreducible k-points) and 6 s (288 irreducible k-points) on 4 vCPUs (Intel Xeon).", "Together these used 5.0 vCPU-minutes."]}}